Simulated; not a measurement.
{"formula": "KMnSn2Cl8", "space_group": "P-1", "property": "effective masses", "method": {"name": "r²SCAN+U+rVV10 without spin–orbit coupling or phonons, as the bare bands' conductivity masses, averaged over each edge's carriers at 300 K", "program": "The DFT code and BoltzTraP2 26.3.1", "known_error": "We have no test on magnets, whose masses depend strongly on the functional and the U."}, "notes": ["A carrier's mass is the harmonic mean over directions.", "The distance to the next band is the least at one k-point, among the states within 0.1 eV of the edge.", "A density-of-states mass is that of one band with both spins which would hold as many carriers.", "The moments are held in their order, which a real crystal may have lost at 300 K. Another order, even of nearly the same energy, can halve or double a heavy mass.", "These masses can depend strongly on the U, and with the same U two codes differed by a quarter in one of our tests. Real carriers in such a crystal may hop as small polarons, which are left out.", "Coordinates of k are in the reciprocal axes of the conventional cell.", "The remaining notes are on the crystal's structure and ground state.", "In our tests on five chlorides and bromides, the gap in r²SCAN with a U was up to 1.5 eV too narrow.", "r²SCAN+U+rVV10 can choose the wrong magnetic order, or give one to a crystal that really has none."], "caution": "Some of these results are doubtful; see the notes after them.", "structure": {"cell": {"a": 6.486, "b": 6.311, "c": 8.209, "alpha": 87.25, "beta": 72.88, "gamma": 85.78}, "sites": [["K", "1a", 0, 0, 0], ["Mn", "1b", 0, 0, 0.5], ["Sn", "2i", 0.3831, 0.4582, 0.2651], ["Cl", "2i", 0.0796, 0.2874, 0.626], ["Cl", "2i", 0.2253, 0.7914, 0.6199], ["Cl", "2i", 0.2481, 0.5444, -0.0045], ["Cl", "2i", 0.3339, 0.0677, 0.2184]], "relaxed_in": "r²SCAN+U+rVV10 (U = 1.7 eV on Mn)", "starting_structure": "a calculated one from the Alexandria database"}, "values": {"electron_mass_mₑ": 1.7, "electron_masses_by_direction_mₑ": {"at 2° from [1−11]": 0.79, "at 23° from b": 2.5, "at 12° from [10−1]": 14}, "electron_density_of_states_mass_mₑ": 1.8, "effective_density_of_conduction_states_at_300_K_per_cm3": 5.9e+19, "conduction_bottom_at": "zone-boundary point k = (0.5, 0.5, 0.5)", "distance_to_the_next_conduction_band_of_its_spin_eV": 2.91, "distance_to_the_conduction_bottom_of_the_other_spin_eV": 2.34, "hole_mass_mₑ": 1.6, "hole_masses_by_direction_mₑ": {"at 21° from [11−1]": 0.96, "at 22° from the normal to the ac plane": 1.5, "at 12° from a": 5.1}, "hole_density_of_states_mass_mₑ": 1.7, "effective_density_of_valence_states_at_300_K_per_cm3": 5.7e+19, "valence_top_at": "zone-boundary point k = (0, 0.5, 0.5)", "distance_to_the_next_valence_band_of_its_spin_eV": 0.24, "distance_to_the_valence_top_of_the_other_spin_eV": 0.0}, "ground_state": {"method": "r²SCAN+U+rVV10", "program": "dft", "energy_above_hull_meV_per_atom": 119, "magnetic_order": "ferromagnetic", "kind_of_order_is_decided_in_this_method": false}, "notes_on_the_results": {"notes": ["The gap of these bands, 0.76 eV, is well under HSE06's, 1.50, but HSE06 can overstate the gaps of such compounds, so either may be the nearer.", "The remaining notes are on the crystal's structure and ground state.", "The crystal's relaxation moved far from the starting structure.", "The magnetic order is undecided, since the lowest states are too close to rank with confidence.", "The gap depends on the order: in r²SCAN+U+rVV10 and on the same k-points, another state, with opposed spins and no net moment, has a gap that is 0.06 eV wider."]}, "run_times": {"this_property": ["r²SCAN+U+rVV10 single point with band energies, 5 runs (12 atoms, 120 k-points, spin-polarised): from 30 s (bands at 99 k-points) to 65 s (bands at 280 k-points) on 16 vCPUs (Intel Xeon), summing to 3.8 min.", "BoltzTraP2, band interpolation and Boltzmann transport (12 atoms, 5 bands, 611 irreducible k-points): 12 s on 4 vCPUs (AMD EPYC).", "Together these used 61 vCPU-minutes."]}}